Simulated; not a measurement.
{"formula": "LiGeTaO5", "space_group": "P2_1/c", "property": "infrared spectrum", "method": {"name": "r²SCAN, from the harmonic vibrations at Γ and the Born charges", "program": "dft", "known_error": "In our tests of r²SCAN on 200 measured infrared and Raman lines of 41 crystals, half of the frequencies were within 1.6% and nine in ten within 7%, soft ones worst, but no intensity was compared with a measurement."}, "notes": ["By symmetry, the optical modes are 24Ag + 24Bg, seen in Raman spectra alone; and 23Au + 22Bu, seen in infrared spectra alone.", "Only a few kinds of bond are examined in naming a mode's motion, so it may also stretch others.", "The lines are at their harmonic, transverse frequencies. Stability away from Γ wasn't calculated. Intensities are areas, averaged over directions and for a mole of the formula as it's written. A relative one has the largest as 100, and is null where symmetry forbids the line. Brackets give the direction of the field that is absorbed. Only the main shares of the kinetic energy are given.", "The values leave out spin–orbit coupling.", "The remaining notes are on the crystal's structure and ground state.", "In a wide-gap oxide of Ti, V, Nb, Ta, Mo or W, the gap in r²SCAN is typically 0 to 15% below the measured edge of absorption, by our tests."], "caution": "Some of these results are doubtful; see the notes after them.", "values": {"infrared_active_lines": 45, "strongest_line_cm-1": 714, "its_intensity_km_per_mol": 1440, "total_intensity_km_per_mol": 9199, "highest_polar_longitudinal_frequency_cm-1": 971, "lines": [{"frequency_cm-1": 59, "symmetry": "Ag", "relative_intensity": null, "raman_active": true, "kinetic_energy": "Ta 86%"}, {"frequency_cm-1": 70, "symmetry": "Ag", "relative_intensity": null, "raman_active": true, "kinetic_energy": "Ta 70%, Ge 17%"}, {"frequency_cm-1": 70, "symmetry": "Bg", "relative_intensity": null, "raman_active": true, "kinetic_energy": "O 62%, Ge 33%"}, {"frequency_cm-1": 90, "symmetry": "Bg", "relative_intensity": null, "raman_active": true, "kinetic_energy": "Ta 63%, Ge 18%, O 17%"}, {"frequency_cm-1": 92, "symmetry": "Bu (⊥ b)", "relative_intensity": 7, "raman_active": false, "kinetic_energy": "Ta 72%, Ge 18%"}, {"frequency_cm-1": 98, "symmetry": "Ag", "relative_intensity": null, "raman_active": true, "kinetic_energy": "Ta 56%, Ge 30%"}, {"frequency_cm-1": 125, "symmetry": "Bg", "relative_intensity": null, "raman_active": true, "kinetic_energy": "Ta 48%, O 43%"}, {"frequency_cm-1": 126, "symmetry": "Au (∥ b)", "relative_intensity": 2, "raman_active": false, "kinetic_energy": "Ta 52%, O 35%"}, {"frequency_cm-1": 136, "symmetry": "Bu (⊥ b)", "relative_intensity": 24, "raman_active": false, "kinetic_energy": "Ta 48%, O 32%, Ge 16%"}, {"frequency_cm-1": 137, "symmetry": "Au (∥ b)", "relative_intensity": 0, "raman_active": false, "kinetic_energy": "O 57%, Ge 28%, Ta 15%"}, {"frequency_cm-1": 139, "symmetry": "Ag", "relative_intensity": null, "raman_active": true, "kinetic_energy": "O 46%, Ge 36%, Ta 18%"}, {"frequency_cm-1": 142, "symmetry": "Bg", "relative_intensity": null, "raman_active": true, "kinetic_energy": "O 66%, Ge 24%"}, {"frequency_cm-1": 156, "symmetry": "Ag", "relative_intensity": null, "raman_active": true, "kinetic_energy": "O 61%, Ge 22%"}, {"frequency_cm-1": 167, "symmetry": "Au (∥ b)", "relative_intensity": 0, "raman_active": false, "kinetic_energy": "O 47%, Ta 27%"}, {"frequency_cm-1": 172, "symmetry": "Bu (⊥ b)", "relative_intensity": 0, "raman_active": false, "kinetic_energy": "O 56%, Ge 31%"}, {"frequency_cm-1": 178, "symmetry": "Ag", "relative_intensity": null, "raman_active": true, "kinetic_energy": "O 66%, Ge 17%, Ta 15%"}, {"frequency_cm-1": 184, "symmetry": "Bg", "relative_intensity": null, "raman_active": true, "kinetic_energy": "O 37%, Ta 30%, Ge 19%"}, {"frequency_cm-1": 191, "symmetry": "Au (∥ b)", "relative_intensity": 0, "raman_active": false, "kinetic_energy": "O 48%, Ta 23%, Ge 21%"}, {"frequency_cm-1": 198, "symmetry": "Bu (⊥ b)", "relative_intensity": 4, "raman_active": false, "kinetic_energy": "O 56%, Ge 20%, Ta 17%"}, {"frequency_cm-1": 202, "symmetry": "Bg", "relative_intensity": null, "raman_active": true, "kinetic_energy": "O 59%, Ta 30%"}, {"frequency_cm-1": 203, "symmetry": "Au (∥ b)", "relative_intensity": 0, "raman_active": false, "kinetic_energy": "Ge 39%, Li 28%, O 24%"}, {"frequency_cm-1": 213, "symmetry": "Bg", "relative_intensity": null, "raman_active": true, "kinetic_energy": "O 37%, Ge 34%, Ta 26%"}, {"frequency_cm-1": 216, "symmetry": "Ag", "relative_intensity": null, "raman_active": true, "kinetic_energy": "O 78%"}, {"frequency_cm-1": 220, "symmetry": "Bu (⊥ b)", "relative_intensity": 12, "raman_active": false, "kinetic_energy": "O 73%, Li 17%"}, {"frequency_cm-1": 221, "symmetry": "Au (∥ b)", "relative_intensity": 2, "raman_active": false, "kinetic_energy": "O 62%, Ge 19%, Ta 17%"}, {"frequency_cm-1": 235, "symmetry": "Bu (⊥ b)", "relative_intensity": 36, "raman_active": false, "kinetic_energy": "O 69%"}, {"frequency_cm-1": 238, "symmetry": "Ag", "relative_intensity": null, "raman_active": true, "kinetic_energy": "Li 51%, O 45%"}, {"frequency_cm-1": 240, "symmetry": "Bg", "relative_intensity": null, "raman_active": true, "kinetic_energy": "O 49%, Ta 28%"}, {"frequency_cm-1": 241, "symmetry": "Ag", "relative_intensity": null, "raman_active": true, "kinetic_energy": "O 63%, Ge 32%"}, {"frequency_cm-1": 247, "symmetry": "Au (∥ b)", "relative_intensity": 2, "raman_active": false, "kinetic_energy": "O 36%, Ta 26%, Li 22%"}, {"frequency_cm-1": 252, "symmetry": "Bu (⊥ b)", "relative_intensity": 0, "raman_active": false, "kinetic_energy": "O 90%"}, {"frequency_cm-1": 255, "symmetry": "Au (∥ b)", "relative_intensity": 0, "raman_active": false, "kinetic_energy": "O 67%, Li 21%"}, {"frequency_cm-1": 261, "symmetry": "Ag", "relative_intensity": null, "raman_active": true, "kinetic_energy": "O 66%, Li 20%"}, {"frequency_cm-1": 262, "symmetry": "Bu (⊥ b)", "relative_intensity": 30, "raman_active": false, "kinetic_energy": "O 52%, Li 41%"}, {"frequency_cm-1": 276, "symmetry": "Bu (⊥ b)", "relative_intensity": 14, "raman_active": false, "kinetic_energy": "O 70%, Li 18%"}, {"frequency_cm-1": 280, "symmetry": "Au (∥ b)", "relative_intensity": 0, "raman_active": false, "kinetic_energy": "O 50%, Li 33%"}, {"frequency_cm-1": 282, "symmetry": "Bg", "relative_intensity": null, "raman_active": true, "kinetic_energy": "Li 57%, O 32%"}, {"frequency_cm-1": 291, "symmetry": "Ag", "relative_intensity": null, "raman_active": true, "kinetic_energy": "Li 57%, O 38%"}, {"frequency_cm-1": 291, "symmetry": "Bg", "relative_intensity": null, "raman_active": true, "kinetic_energy": "Li 77%"}, {"frequency_cm-1": 292, "symmetry": "Bu (⊥ b)", "relative_intensity": 28, "raman_active": false, "kinetic_energy": "Li 50%, O 38%"}, {"frequency_cm-1": 295, "symmetry": "Au (∥ b)", "relative_intensity": 2, "raman_active": false, "kinetic_energy": "Li 46%, O 39%"}, {"frequency_cm-1": 304, "symmetry": "Ag", "relative_intensity": null, "raman_active": true, "kinetic_energy": "O 87%"}, {"frequency_cm-1": 315, "symmetry": "Au (∥ b)", "relative_intensity": 4, "raman_active": false, "kinetic_energy": "O 62%, Ta 24%"}, {"frequency_cm-1": 317, "symmetry": "Bu (⊥ b)", "relative_intensity": 0, "raman_active": false, "kinetic_energy": "O 51%, Ge 21%, Ta 17%"}, {"frequency_cm-1": 321, "symmetry": "Bg", "relative_intensity": null, "raman_active": true, "kinetic_energy": "O 71%, Ta 16%"}, {"frequency_cm-1": 333, "symmetry": "Bg", "relative_intensity": null, "raman_active": true, "kinetic_energy": "O 50%, Ge 44%"}, {"frequency_cm-1": 353, "symmetry": "Ag", "relative_intensity": null, "raman_active": true, "kinetic_energy": "O 81%, Li 15%"}, {"frequency_cm-1": 358, "symmetry": "Bu (⊥ b)", "relative_intensity": 0, "raman_active": false, "kinetic_energy": "O 75%, Li 21%"}, {"frequency_cm-1": 366, "symmetry": "Au (∥ b)", "relative_intensity": 2, "raman_active": false, "kinetic_energy": "O 89%"}, {"frequency_cm-1": 369, "symmetry": "Bg", "relative_intensity": null, "raman_active": true, "kinetic_energy": "O 92%"}, {"frequency_cm-1": 381, "symmetry": "Ag", "relative_intensity": null, "raman_active": true, "kinetic_energy": "O 78%"}, {"frequency_cm-1": 383, "symmetry": "Au (∥ b)", "relative_intensity": 39, "raman_active": false, "kinetic_energy": "O 78%"}, {"frequency_cm-1": 384, "symmetry": "Bu (⊥ b)", "relative_intensity": 12, "raman_active": false, "kinetic_energy": "O 75%, Ge 15%"}, {"frequency_cm-1": 394, "symmetry": "Bg", "relative_intensity": null, "raman_active": true, "kinetic_energy": "O 76%, Ta 20%"}, {"frequency_cm-1": 405, "symmetry": "Au (∥ b)", "relative_intensity": 0, "raman_active": false, "kinetic_energy": "O 84%"}, {"frequency_cm-1": 410, "symmetry": "Bg", "relative_intensity": null, "raman_active": true, "kinetic_energy": "O 93%"}, {"frequency_cm-1": 419, "symmetry": "Au (∥ b)", "relative_intensity": 17, "raman_active": false, "kinetic_energy": "O 84%"}, {"frequency_cm-1": 420, "symmetry": "Ag", "relative_intensity": null, "raman_active": true, "kinetic_energy": "O 54%, Li 22%"}, {"frequency_cm-1": 425, "symmetry": "Bg", "relative_intensity": null, "raman_active": true, "kinetic_energy": "O 93%"}, {"frequency_cm-1": 441, "symmetry": "Bu (⊥ b)", "relative_intensity": 20, "raman_active": false, "kinetic_energy": "O 64%, Ge 20%"}, {"frequency_cm-1": 443, "symmetry": "Ag", "relative_intensity": null, "raman_active": true, "kinetic_energy": "O 73%, Ge 17%"}, {"frequency_cm-1": 453, "symmetry": "Bu (⊥ b)", "relative_intensity": 0, "raman_active": false, "kinetic_energy": "O 63%, Li 26%"}, {"frequency_cm-1": 454, "symmetry": "Ag", "relative_intensity": null, "raman_active": true, "kinetic_energy": "O 68%, Ge 15%"}, {"frequency_cm-1": 477, "symmetry": "Bg", "relative_intensity": null, "raman_active": true, "kinetic_energy": "O 68%, Ge 25%"}, {"frequency_cm-1": 479, "symmetry": "Au (∥ b)", "relative_intensity": 1, "raman_active": false, "kinetic_energy": "O 67%, Ge 26%"}, {"frequency_cm-1": 489, "symmetry": "Au (∥ b)", "relative_intensity": 9, "raman_active": false, "kinetic_energy": "O 57%, Li 32%"}, {"frequency_cm-1": 490, "symmetry": "Ag", "relative_intensity": null, "raman_active": true, "kinetic_energy": "O 69%, Li 22%"}, {"frequency_cm-1": 496, "symmetry": "Bu (⊥ b)", "relative_intensity": 0, "raman_active": false, "kinetic_energy": "O 78%, Ge 19%"}, {"frequency_cm-1": 514, "symmetry": "Bg", "relative_intensity": null, "raman_active": true, "kinetic_energy": "Li 88%"}, {"frequency_cm-1": 525, "symmetry": "Au (∥ b)", "relative_intensity": 8, "raman_active": false, "kinetic_energy": "Li 60%, O 25%"}, {"frequency_cm-1": 526, "symmetry": "Ag", "relative_intensity": null, "raman_active": true, "kinetic_energy": "Li 59%, O 35%"}, {"frequency_cm-1": 535, "symmetry": "Bg", "relative_intensity": null, "raman_active": true, "kinetic_energy": "O 70%, Ge 17%"}, {"frequency_cm-1": 547, "symmetry": "Bu (⊥ b)", "relative_intensity": 62, "raman_active": false, "kinetic_energy": "O 56%, Li 41%"}, {"frequency_cm-1": 559, "symmetry": "Ag", "relative_intensity": null, "raman_active": true, "kinetic_energy": "O 94%"}, {"frequency_cm-1": 569, "symmetry": "Bu (⊥ b)", "relative_intensity": 80, "raman_active": false, "kinetic_energy": "O 79%, Li 19%"}, {"frequency_cm-1": 714, "symmetry": "Bu (⊥ b)", "relative_intensity": 100, "raman_active": false, "kinetic_energy": "O 89%", "motion": "stretches Ge–O"}, {"frequency_cm-1": 715, "symmetry": "Ag", "relative_intensity": null, "raman_active": true, "kinetic_energy": "O 87%", "motion": "stretches Ge–O"}, {"frequency_cm-1": 725, "symmetry": "Au (∥ b)", "relative_intensity": 5, "raman_active": false, "kinetic_energy": "O 93%", "motion": "stretches Ge–O"}, {"frequency_cm-1": 725, "symmetry": "Bg", "relative_intensity": null, "raman_active": true, "kinetic_energy": "O 93%", "motion": "stretches Ge–O"}, {"frequency_cm-1": 753, "symmetry": "Au (∥ b)", "relative_intensity": 56, "raman_active": false, "kinetic_energy": "O 88%", "motion": "stretches Ge–O"}, {"frequency_cm-1": 758, "symmetry": "Bu (⊥ b)", "relative_intensity": 25, "raman_active": false, "kinetic_energy": "O 90%", "motion": "stretches Ge–O"}, {"frequency_cm-1": 759, "symmetry": "Ag", "relative_intensity": null, "raman_active": true, "kinetic_energy": "O 90%", "motion": "stretches Ge–O"}, {"frequency_cm-1": 765, "symmetry": "Bg", "relative_intensity": null, "raman_active": true, "kinetic_energy": "O 90%", "motion": "stretches Ge–O"}, {"frequency_cm-1": 776, "symmetry": "Au (∥ b)", "relative_intensity": 21, "raman_active": false, "kinetic_energy": "O 92%", "motion": "stretches Ge–O"}, {"frequency_cm-1": 780, "symmetry": "Bg", "relative_intensity": null, "raman_active": true, "kinetic_energy": "O 90%", "motion": "stretches Ge–O"}, {"frequency_cm-1": 799, "symmetry": "Ag", "relative_intensity": null, "raman_active": true, "kinetic_energy": "O 90%", "motion": "stretches Ge–O"}, {"frequency_cm-1": 880, "symmetry": "Au (∥ b)", "relative_intensity": 5, "raman_active": false, "kinetic_energy": "O 98%", "motion": "stretches Ge–O"}, {"frequency_cm-1": 883, "symmetry": "Bg", "relative_intensity": null, "raman_active": true, "kinetic_energy": "O 97%", "motion": "stretches Ge–O"}, {"frequency_cm-1": 905, "symmetry": "Bu (⊥ b)", "relative_intensity": 0, "raman_active": false, "kinetic_energy": "O 99%", "motion": "stretches Ge–O"}, {"frequency_cm-1": 936, "symmetry": "Ag", "relative_intensity": null, "raman_active": true, "kinetic_energy": "O 100%", "motion": "stretches Ge–O"}, {"frequency_cm-1": 945, "symmetry": "Bu (⊥ b)", "relative_intensity": 0, "raman_active": false, "kinetic_energy": "O 90%", "motion": "stretches Ge–O"}, {"frequency_cm-1": 965, "symmetry": "Bg", "relative_intensity": null, "raman_active": true, "kinetic_energy": "O 95%", "motion": "stretches Ge–O"}, {"frequency_cm-1": 965, "symmetry": "Au (∥ b)", "relative_intensity": 1, "raman_active": false, "kinetic_energy": "O 95%", "motion": "stretches Ge–O"}]}, "structure": {"cell": {"a": 7.597, "b": 8.067, "c": 7.535, "beta": 119.61}, "sites": [["Li", "4e", 0.25, 0.0585, 0.4551], ["Ge", "4e", 0.2498, 0.1126, 0.0082], ["Ta", "4e", 0.2495, 0.7411, 0.2421], ["O", "4e", 0.0516, 0.2443, 0.3994], ["O", "4e", 0.2456, 0.511, 0.6959], ["O", "4e", 0.2515, 0.5129, 0.3204], ["O", "4e", 0.2512, 0.6809, 0.9993], ["O", "4e", 0.449, 0.2451, 0.6005]], "relaxed_in": "r²SCAN", "starting_structure": "a measured one from the Crystallography Open Database"}, "ground_state": {"method": "r²SCAN", "program": "dft", "energy_above_hull_meV_per_atom": 5, "magnetic_order": "none"}, "notes_on_the_results": {"notes": ["The second strongest line, at 569 cm⁻¹, is 80% as strong as the strongest, so a small error could make them change places.", "The Born charges, as means over directions and each element's atoms, are 1.12 for Li, 3.88 for Ge, 6.83 for Ta and −2.37 for O. A line's dipole needn't follow from the mean Born charges, since their principal values run from 5.36 to 8.29 for Ta and from −5.91 to −1.11 for O."]}, "run_times": {"this_property": ["r²SCAN DFPT Γ-point phonons, permittivity and Born charges with their ground state (32 atoms, 3×3×3 k-mesh, further k-points of its own for the field's response): 2.6 min on 16 vCPUs (Intel Xeon)."]}}